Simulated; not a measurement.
{"formula": "MgTiZnIn", "space_group": "Pmmm", "property": "magnetic ground state among collinear orders", "method": {"name": "r²SCAN", "program": "dft", "known_error": "On metals with no moment on V to Ni or in an f shell in our tests, it told rightly whether a magnet has a net moment or is an antiferromagnet in 4 of 7, gave moments to 7 of 18 that have no magnetic order, and made weak magnets' moments several times too large. Its competing phases and elements may have used any of our builds. Put on one zero, their energies agreed within 0.13 meV per atom in nine of ten, but about one magnetic run in fifty ended in another state."}, "notes": ["The moments are spins alone, and a site's is that within a sphere whose radius is about 0.4 of its atom's shortest bond.", "r²SCAN can give a metal moments that are too large, or that the real one lacks, and can choose the wrong order."], "caution": "Some of these results are doubtful; see the notes after them.", "structure": {"cell": {"a": 4.088, "b": 4.173, "c": 4.234}, "sites": [["Mg", "1a", 0, 0, 0], ["Ti", "1g", 0, 0.5, 0.5], ["Zn", "1f", 0.5, 0.5, 0], ["In", "1d", 0.5, 0, 0.5]], "relaxed_in": "r²SCAN", "starting_structure": "a calculated one from the Alexandria database"}, "values": {"magnetic_order": "antiferromagnetic", "kind_of_order_is_decided_in_this_method": true, "net_moment_μB_per_formula_unit": 0.0, "site_moments_μB": {"Ti": [0.8, -0.8], "In": [0.04, -0.04]}, "list_of_orders": [{"order": "the ground state's order (spins opposed in none of the Ti–Ti pairs at 4.16 Å and all at 4.25 Å)", "energy_meV_per_magnetic_atom": -31}, {"order": "spins opposed in all of the Ti–Ti pairs at 4.16 Å and none at 4.25 Å", "energy_meV_per_magnetic_atom": -30}, {"order": "spins opposed in all of the Ti–Ti pairs at 4.16 Å and all at 4.25 Å", "energy_meV_per_magnetic_atom": -22}, {"order": "parallel spins (0.2 μB on Ti)", "energy_meV_per_magnetic_atom": 0}]}, "ground_state": {"method": "r²SCAN", "program": "dft", "energy_above_hull_meV_per_atom": 37}, "notes_on_the_results": {"notes": ["By their coarse meshes of k-points, the list's energies can be several meV off.", "Spins are parallel out to 4.17 Å, and opposed in all of the Ti–Ti pairs at 4.23 Å and in none at 5.84 Å. The spins form alternating (001) layers, 4.2 Å apart.", "This is the lowest state found from nine collinear starts. The list's distances and energies, per Ti, are from rougher runs with fewer k-points, on the structure relaxed from parallel spins. With the two compared states relaxed and with the full k-points, this state lies 36 meV per Ti below parallel spins. The list leaves out the state without moments, which lies at +3.5."]}}